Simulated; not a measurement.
{"formula": "Sr3Ag2Al7", "space_group": "R-3m", "property": "surface energy and work function", "of": {"face": "(0 0 0 1)", "termination": "half a plane of Al, with Sr at 0.64 Å beneath it as cut"}, "method": {"name": "r²SCAN on a slab", "program": "dft", "known_error": "In our r²SCAN tests, work functions were 0.2 eV too low on average and up to 0.7 (37 faces of 16 crystals), and five elements' mean surface energies within 21% of measurement; compounds' are untested."}, "notes": ["The surface stress is rough: in our test on one face of a metal, it went from 0.8 to 1.9 N/m with the mesh and the thickness.", "The cut leaves half of one plane on each side, and a face that ends in a whole plane can have very different values.", "The cut breaks 31.3 Sr–Al (3.39 to 3.43 Å), 10.4 Al–Al (2.91 Å) and 10.4 Sr–Sr (3.57 Å) bonds per nm², for the two new faces together.", "The slab is bare and stoichiometric. A learned potential (PET-OMat) chose its cut and starting positions, from which r²SCAN relaxed it. A reconstruction may have been missed, and no other thickness was tried."], "values": {"surface_energy_J_per_m2": 0.77, "work_function_eV": 2.48, "tensile_surface_stress_averaged_over_directions_N_per_m": 1.7, "outer_atoms_move_out_from_slab_middle_A": {"Al": -0.34}}, "structure": {"cell": {"a": 5.764, "c": 27.346}, "sites": [["Sr", "3a", 0, 0, 0], ["Sr", "6c", 0, 0, 0.1433], ["Ag", "6c", 0, 0, 0.3359], ["Al", "3b", 0, 0, 0.5], ["Al", "18h", 0.164, 0.836, 0.2533]], "relaxed_in": "r²SCAN", "starting_structure": "a calculated one from the Alexandria database", "slab": {"atoms": 48, "thickness_A": 18.2, "surface_cell": {"a": 5.76, "b": 9.98, "gamma": 90.0}}}, "ground_state": {"method": "r²SCAN", "program": "dft", "energy_above_hull_meV_per_atom": 9, "magnetic_order": "none"}, "notes_on_the_results": {"notes": ["Another cut of this face gives 0.84 J/m², as the mean of its two sides."]}, "run_times": {"this_property": ["The learned potential PET-OMat, first guess at the structure, which DFT may not use (12 atoms): 10 s on 4 vCPUs (AMD EPYC).", "The learned potential PET-OMat, screening and relaxations of candidate slabs, 3 runs (at most 112 atoms): from 55 s (1 face) to 4.5 min (12 faces) on 16 vCPUs (AMD EPYC), summing to 6.6 min.", "r²SCAN relaxation in a fixed cell, 5 runs (cell with vacuum): from 18 s (24 atoms, 49 k-points, 4 steps) to 3.3 min (72 atoms, 16 k-points, 5 steps) on 16 vCPUs, summing to 7.0 min.", "r²SCAN single point, 10 runs: from 9 s (12 atoms, 800 k-points) to 2.5 min (72 atoms, 30 k-points, cell with vacuum) on 16 vCPUs, summing to 10 min.", "Together these used 6.5 vCPU-hours.", "These runs were for 5 cuts of its faces together."]}}